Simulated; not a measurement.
{"series": "Loss of Et from MgEtZ as a radical, in the gas", "what_changes": "the ligand Z, which stays", "about": "These values are gathered from the members' own records, and the series may have further members that aren't given here. A pair of members is compared in the methods that have both. The methods disagree on it if two put it in opposite orders, each by more than any stated margin, and it's otherwise too close to tell if one is within that margin. Signs are counted likewise. A percentage is null where the mean size is within the margin. Agreement between methods doesn't show that they're right.", "quantities": [{"quantity": "the reaction's enthalpy at 298 K, in kJ/mol", "methods_and_checks": ["Single points, in Gaussian bases, on PBE0-D3(BJ) structures, with shared vibrational and spin–orbit terms. CCSD(T) is in a triple-zeta basis, with MP2's correction to quadruple zeta. A member may never have been made. The check that follows covers only the members that are marked as within it. On 36 measured main-group bond enthalpies (nearly all to H, halogens or alkyls, and none of them to Ga or In), ωB97M-V is off by a mean of 10 kJ/mol (3.1%), and passes the marks that were set beforehand."], "members": [{"member": "MgCpEt (Z = Cp)", "ωB97M-V": 250.7, "PBE0-D3(BJ)": 224.6, "r²SCAN-D4": 210.8, "ωB97M(2)": 235.7, "CCSD(T)": 241.4}, {"member": "MgEt2 (Z = Et)", "ωB97M-V": 236.0, "PBE0-D3(BJ)": 211.8, "r²SCAN-D4": 199.8, "ωB97M(2)": 231.8, "CCSD(T)": 234.2}, {"member": "MgEtCl (Z = Cl)", "ωB97M-V": 244.8, "PBE0-D3(BJ)": 220.7, "r²SCAN-D4": 207.0, "ωB97M(2)": 231.4, "CCSD(T)": 238.4}], "agreement": {"margin": 4.0, "all methods": {"on_each_member's_sign": {"agree": 3, "disagree": 0}, "on_each_pair's_order": {"agree": 0, "disagree": 0, "too_close_to_tell": 3}}, "PBE0-D3(BJ) against ωB97M-V": {"on_each_member's_sign": {"agree": 3, "disagree": 0}, "on_each_pair's_order": {"agree": 2, "disagree": 0, "too_close_to_tell": 1}, "mean_difference": -24.8, "mean_absolute_difference_as_percent_of_the_mean_size": 10.2, "mean_absolute_difference_in_changes_between_members_as_percent_of_their_mean_size": 13.6}, "r²SCAN-D4 against ωB97M-V": {"on_each_member's_sign": {"agree": 3, "disagree": 0}, "on_each_pair's_order": {"agree": 2, "disagree": 0, "too_close_to_tell": 1}, "mean_difference": -38.0, "mean_absolute_difference_as_percent_of_the_mean_size": 15.6, "mean_absolute_difference_in_changes_between_members_as_percent_of_their_mean_size": 25.2}, "ωB97M(2) against ωB97M-V": {"on_each_member's_sign": {"agree": 3, "disagree": 0}, "on_each_pair's_order": {"agree": 1, "disagree": 0, "too_close_to_tell": 2}, "mean_difference": -10.9, "mean_absolute_difference_as_percent_of_the_mean_size": 4.5, "mean_absolute_difference_in_changes_between_members_as_percent_of_their_mean_size": 73.5}, "CCSD(T) against ωB97M-V": {"on_each_member's_sign": {"agree": 3, "disagree": 0}, "on_each_pair's_order": {"agree": 2, "disagree": 0, "too_close_to_tell": 1}, "mean_difference": -5.83, "mean_absolute_difference_as_percent_of_the_mean_size": 2.4, "mean_absolute_difference_in_changes_between_members_as_percent_of_their_mean_size": 51.0}}}, {"quantity": "the length of the bond that breaks, in Å", "methods_and_checks": ["Relaxed in PBE0-D3(BJ), in the DFT code. On 33 measured gas-phase bond lengths, PBE0-D3(BJ) is off by a mean of 0.009 Å (0.5%), and passes the marks that were set beforehand."], "members": [{"member": "MgCpEt (Z = Cp)", "PBE0-D3(BJ)": 2.092}, {"member": "MgEt2 (Z = Et)", "PBE0-D3(BJ)": 2.104}, {"member": "MgEtCl (Z = Cl)", "PBE0-D3(BJ)": 2.083}]}]}